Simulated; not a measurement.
{"material": "Sn(100) on Mo₂C(101) (ζ-Fe₂N structure)", "family": "metal films on conducting carbides and nitrides", "design": {"metal": "Sn(100)", "substrate": "Mo2C(101)"}, "interface": "Sn(100) on Mo₂C(101) (ζ-Fe₂N structure)", "metal_structure": "β-tin", "model": "A clean film on a clean face, at 0 K. It is strained to a common cell with at least six of its atoms to a layer, and never to a smaller one or a multiple of that, even where the two lattices match, so it usually meets the face at many different sites. The work of adhesion is the work to part them, or twice the metal's surface energy if that is less. The contact angle follows from it by the Young–Dupré equation.", "method": "r²SCAN+rVV10 with PAW, in the DFT code. The learned potential PET-MAD searched for the face's reconstruction and the film's placing, and DFT relaxed the lowest that it found, with the ceramic's lower half held and the film's outer layers rigid. There is no dipole correction. The search had left different reconstructions on the slab's top and its underside, and the film was laid on each. The first is the top's, and the second is the underside's, copied to the top. The work is counted from the more stable interface, which is the first, to the lower of the two bare slabs and of the two free films. The structures, the distances and the work before the sides relax are that interface's. The ceramic's surface energy is that of a slab with the lower of those two reconstructions on both sides, by r²SCAN+rVV10, with its own PAW datasets and a smooth cutoff centred on 450 eV. Each material's crystal, the ceramic's surface energy and the metal's were calculated once beforehand, and aren't among this design's timed runs. The crystals are from the DFT code, and a surface energy whose method isn't given above is from the DFT code.", "check_against_measurements": {"summary": "The work of adhesion was compared with published wetting, mostly read at second hand (Samsonov 1980, Xiao 1996, Nicholas 1998, Frage 2002, and others). Nearly all is of liquid drops, whose works were divided by 0.78, the median ratio of the liquids' measured tensions to the calculated surface energies. Only six pairs on these crystals were scored, too few for a verdict. Changes between Ag, Cu, Co and Ni on TiN were 0.89 J/m² off, against 1.68 for predicting none. The one change of substrate was 2.7 J/m² off, against a single doubtful angle for Co on ZrN, so the least change is supported only for a change of metal. On TiN and TiC, Ag, Cu, Co and Sn came out 0.5 to 1.2 J/m² too high. Pairs that reacted in the laboratory or were disputed were left out, though some are allowed here, such as Co on TiC. The angle was not scored, and the height is unchecked. Those six are all on the rock salt structure. Two that were found later, Cu on Mo₂C and Ag on Ti₂SnC, were missed by 0.1 and 0.2 J/m². The second was calculated to wet fully, so its value is just twice silver's surface energy. The other structures are unchecked, as are films of Sb, Bi and compounds.", "properties": {"work of adhesion": {"bar": "missed, with an error in a change of 1.30 J/m² where at most 0.45 was allowed, on 4 independent changes where 8 were needed", "least_change_taken_as_resolved": "1.5 J/m²"}}}, "caution": "Some of these results are doubtful; see the notes after them.", "work_of_adhesion_J_per_m2": 1.19, "work_to_part_J_per_m2": 2.25, "work_to_part_before_sides_relax_J_per_m2": 3.18, "work_to_part_by_PET_MAD_J_per_m2": null, "given_back_as_sides_relax_J_per_m2": null, "contact_angle_degrees": 0, "metal_surface_energy_J_per_m2": 0.59, "ceramic_surface_energy_mean_of_both_faces_J_per_m2": 3.02, "first_layer_above_highest_ceramic_atom_angstrom": 1.87, "first_layer_to_nearest_ceramic_atom": {"Sn–Mo": {"least_angstrom": 2.8, "mean_angstrom": 2.88, "film_atoms": 14, "film_atoms_near_the_least": 13, "near_means_within_angstrom": 0.35}, "Sn–C": {"least_angstrom": 2.44, "mean_angstrom": 2.98, "film_atoms": 14, "film_atoms_near_the_least": 4, "near_means_within_angstrom": 0.35}}, "in_the_top_angstrom_of_a_cell_of_the_bare_face": "2 C and 4 Mo, for the reconstruction under the film", "area_angstrom2": 127.2, "film_principal_strains": [0.0295, -0.0465], "angle_as_laid_between_film_shortest_in_plane_bond_and_face_shortest_repeat_degrees": 14.0, "k_mesh": [4, 1, 1], "crystals": ["Mo₂C is indexed in Pbcn, with a = 4.718 Å, b = 6.040 Å, c = 5.197 Å, as DFT relaxed it. It started from the Materials Project's entry mp-1552, which PET-MAD relaxed first."], "structure_relaxed_by_PET_MAD": {"cell_angstrom": [[0.0, 6.04, 0.0], [-21.059, 0.0, 0.0], [0.0, 0.0, 31.214]], "elements": ["Mo", "Mo", "Mo", "Mo", "Mo", "Mo", "C", "C", "C", "C", "C", "C", "Mo", "Mo", "Mo", "Mo", "Mo", "Mo", "Mo", "Mo", "Mo", "Mo", "Mo", "Mo", "C", "C", "C", "C", "C", "C", "Mo", "Mo", "Mo", "Mo", "Mo", "Mo", "Mo", "Mo", "Mo", "Mo", "Mo", "Mo", "C", "C", "C", "C", "C", "C", "Mo", "Mo", "Mo", "Mo", "Mo", "Mo", "Mo", "Mo", "Mo", "Mo", "Mo", "Mo", "C", "C", "C", "C", "C", "C", "Mo", "Mo", "Mo", "Mo", "Mo", "Mo", "Mo", "Mo", "Mo", "Mo", "Mo", "Mo", "C", "C", "C", "C", "C", "C", "Mo", "Mo", "Mo", "Mo", "Mo", "Mo", "Mo", "Mo", "Mo", "Mo", "Mo", "Mo", "C", "C", "C", "C", "C", "C", "Mo", "Mo", "Mo", "Mo", "Mo", "Mo", "Sn", "Sn", "Sn", "Sn", "Sn", "Sn", "Sn", "Sn", "Sn", "Sn", "Sn", "Sn", "Sn", "Sn", "Sn", "Sn", "Sn", "Sn", "Sn", "Sn", "Sn", "Sn", "Sn", "Sn", "Sn", "Sn", "Sn", "Sn", "Sn", "Sn", "Sn", "Sn", "Sn", "Sn", "Sn", "Sn", "Sn", "Sn", "Sn", "Sn", "Sn", "Sn", "Sn", "Sn", "Sn", "Sn", "Sn", "Sn", "Sn", "Sn", "Sn", "Sn", "Sn", "Sn", "Sn", "Sn"], "positions_angstrom": [[-6.094, 3.778, 5.5], [-13.114, 3.778, 5.5], [-20.134, 3.778, 5.5], [-6.236, 0.759, 5.655], [-13.255, 0.759, 5.655], [-20.275, 0.759, 5.655], [-1.283, 0.702, 5.688], [-8.303, 0.702, 5.688], [-15.323, 0.702, 5.688], [-4.729, 2.273, 5.515], [-11.748, 2.273, 5.515], [-18.768, 2.273, 5.515], [-3.352, 0.756, 6.053], [-10.371, 0.756, 6.053], [-17.391, 0.756, 6.053], [-3.399, 3.776, 6.266], [-10.419, 3.776, 6.266], [-17.439, 3.776, 6.266], [-1.224, 2.31, 7.119], [-8.244, 2.31, 7.119], [-15.264, 2.31, 7.119], [-1.192, 5.34, 7.238], [-8.212, 5.34, 7.238], [-15.232, 5.34, 7.238], [-4.725, 5.299, 5.513], [-11.745, 5.299, 5.513], [-18.765, 5.299, 5.513], [-6.771, 3.784, 7.381], [-13.79, 3.784, 7.381], [-20.81, 3.784, 7.381], [-5.303, 5.31, 7.677], [-12.323, 5.31, 7.677], [-19.343, 5.31, 7.677], [-5.309, 2.242, 7.677], [-12.329, 2.242, 7.677], [-19.348, 2.242, 7.677], [-3.107, 3.813, 8.815], [-10.127, 3.813, 8.815], [-17.147, 3.813, 8.815], [-3.076, 0.716, 8.804], [-10.096, 0.716, 8.804], [-17.116, 0.716, 8.804], [-5.149, 0.739, 9.147], [-12.168, 0.739, 9.147], [-19.188, 0.739, 9.147], [-1.639, 2.281, 9.147], [-8.659, 2.281, 9.147], [-15.678, 2.281, 9.147], [-0.207, 0.736, 9.407], [-7.227, 0.736, 9.407], [-14.247, 0.736, 9.407], [-0.174, 3.756, 9.443], [-7.194, 3.756, 9.443], [-14.213, 3.756, 9.443], [-5.012, 2.278, 10.608], [-12.04, 2.286, 10.593], [-19.044, 2.291, 10.57], [-4.973, 5.323, 10.642], [-11.994, 5.333, 10.643], [-19.011, 5.321, 10.623], [-0.05, 5.297, 10.879], [-7.066, 5.29, 10.898], [-14.086, 5.292, 10.891], [-3.574, 3.77, 10.925], [-10.59, 3.767, 10.903], [-17.599, 3.774, 10.901], [-2.127, 5.285, 11.173], [-9.139, 5.278, 11.175], [-16.158, 5.29, 11.162], [-2.121, 2.274, 11.178], [-9.142, 2.268, 11.179], [-16.148, 2.272, 11.177], [-6.939, 3.743, 12.351], [-13.971, 3.742, 12.338], [-20.983, 3.746, 12.3], [-6.91, 0.709, 12.431], [-13.955, 0.714, 12.427], [-20.964, 0.722, 12.396], [-1.979, 0.742, 12.648], [-9.007, 0.743, 12.66], [-16.029, 0.748, 12.654], [-5.471, 2.252, 12.692], [-12.508, 2.244, 12.672], [-19.51, 2.256, 12.614], [-4.055, 0.709, 12.907], [-11.102, 0.69, 12.876], [-18.102, 0.716, 12.868], [-3.968, 3.718, 12.989], [-11.019, 3.716, 12.948], [-18.005, 3.723, 12.942], [-1.72, 2.305, 14.046], [-8.804, 2.32, 14.019], [-15.856, 2.318, 14.057], [-1.843, 5.26, 14.129], [-8.92, 5.237, 14.078], [-15.917, 5.233, 14.094], [-3.886, 5.226, 14.405], [-10.945, 5.327, 14.379], [-17.934, 5.245, 14.354], [-0.347, 3.819, 14.373], [-7.389, 3.826, 14.431], [-14.413, 3.79, 14.384], [-5.877, 5.286, 14.582], [-12.955, 5.293, 14.615], [-19.928, 5.288, 14.505], [-6.005, 2.31, 14.696], [-13.078, 2.239, 14.689], [-20.008, 2.336, 14.601], [-2.048, 3.773, 16.592], [-4.947, 3.807, 17.0], [-8.009, 3.827, 16.776], [-10.82, 3.494, 15.907], [-13.571, 3.841, 17.124], [-16.532, 3.757, 16.565], [-19.436, 3.832, 16.951], [-3.467, 1.022, 15.919], [-6.152, 0.671, 17.065], [-9.053, 0.79, 16.461], [-11.956, 0.695, 16.926], [-14.994, 0.746, 16.37], [-18.041, 0.891, 16.11], [-21.471, 0.707, 16.339], [-0.477, 0.749, 19.234], [-3.387, 0.748, 19.867], [-6.46, 0.765, 19.914], [-9.46, 0.759, 19.78], [-12.58, 0.752, 19.834], [-15.532, 0.76, 19.336], [-18.557, 0.793, 19.85], [-0.81, 3.764, 19.292], [-3.759, 3.766, 19.925], [-6.789, 3.78, 19.892], [-9.836, 3.778, 19.824], [-12.784, 3.766, 19.919], [-15.875, 3.784, 19.717], [-18.87, 3.816, 19.874], [-1.788, 3.784, 22.78], [-4.797, 3.784, 22.78], [-7.805, 3.784, 22.78], [-10.814, 3.784, 22.78], [-13.822, 3.784, 22.78], [-16.831, 3.784, 22.78], [-19.839, 3.784, 22.78], [-2.54, 0.764, 22.78], [-5.549, 0.764, 22.78], [-8.557, 0.764, 22.78], [-11.566, 0.764, 22.78], [-14.574, 0.764, 22.78], [-17.583, 0.764, 22.78], [-20.591, 0.764, 22.78], [-0.284, 0.764, 25.714], [-3.292, 0.764, 25.714], [-6.301, 0.764, 25.714], [-9.309, 0.764, 25.714], [-12.318, 0.764, 25.714], [-15.326, 0.764, 25.714], [-18.335, 0.764, 25.714], [-1.036, 3.784, 25.714], [-4.045, 3.784, 25.714], [-7.053, 3.784, 25.714], [-10.062, 3.784, 25.714], [-13.07, 3.784, 25.714], [-16.078, 3.784, 25.714], [-19.087, 3.784, 25.714]]}, "structure_relaxed_by_DFT": {"cell_angstrom": [[0.0, 6.04, 0.0], [-21.059, 0.0, 0.0], [0.0, 0.0, 31.214]], "elements": ["Mo", "Mo", "Mo", "Mo", "Mo", "Mo", "C", "C", "C", "C", "C", "C", "Mo", "Mo", "Mo", "Mo", "Mo", "Mo", "Mo", "Mo", "Mo", "Mo", "Mo", "Mo", "C", "C", "C", "C", "C", "C", "Mo", "Mo", "Mo", "Mo", "Mo", "Mo", "Mo", "Mo", "Mo", "Mo", "Mo", "Mo", "C", "C", "C", "C", "C", "C", "Mo", "Mo", "Mo", "Mo", "Mo", "Mo", "Mo", "Mo", "Mo", "Mo", "Mo", "Mo", "C", "C", "C", "C", "C", "C", "Mo", "Mo", "Mo", "Mo", "Mo", "Mo", "Mo", "Mo", "Mo", "Mo", "Mo", "Mo", "C", "C", "C", "C", "C", "C", "Mo", "Mo", "Mo", "Mo", "Mo", "Mo", "Mo", "Mo", "Mo", "Mo", "Mo", "Mo", "C", "C", "C", "C", "C", "C", "Mo", "Mo", "Mo", "Mo", "Mo", "Mo", "Sn", "Sn", "Sn", "Sn", "Sn", "Sn", "Sn", "Sn", "Sn", "Sn", "Sn", "Sn", "Sn", "Sn", "Sn", "Sn", "Sn", "Sn", "Sn", "Sn", "Sn", "Sn", "Sn", "Sn", "Sn", "Sn", "Sn", "Sn", "Sn", "Sn", "Sn", "Sn", "Sn", "Sn", "Sn", "Sn", "Sn", "Sn", "Sn", "Sn", "Sn", "Sn", "Sn", "Sn", "Sn", "Sn", "Sn", "Sn", "Sn", "Sn", "Sn", "Sn", "Sn", "Sn", "Sn", "Sn"], "positions_angstrom": [[-6.094, 3.778, 5.5], [-13.114, 3.778, 5.5], [-20.134, 3.778, 5.5], [-6.236, 0.759, 5.655], [-13.255, 0.759, 5.655], [-20.275, 0.759, 5.655], [-1.283, 0.702, 5.688], [-8.303, 0.702, 5.688], [-15.323, 0.702, 5.688], [-4.729, 2.273, 5.515], [-11.748, 2.273, 5.515], [-18.768, 2.273, 5.515], [-3.352, 0.756, 6.053], [-10.371, 0.756, 6.053], [-17.391, 0.756, 6.053], [-3.399, 3.776, 6.266], [-10.419, 3.776, 6.266], [-17.439, 3.776, 6.266], [-1.224, 2.31, 7.119], [-8.244, 2.31, 7.119], [-15.264, 2.31, 7.119], [-1.192, 5.34, 7.238], [-8.212, 5.34, 7.238], [-15.232, 5.34, 7.238], [-4.725, 5.299, 5.513], [-11.745, 5.299, 5.513], [-18.765, 5.299, 5.513], [-6.771, 3.784, 7.381], [-13.79, 3.784, 7.381], [-20.81, 3.784, 7.381], [-5.303, 5.31, 7.677], [-12.323, 5.31, 7.677], [-19.343, 5.31, 7.677], [-5.309, 2.242, 7.677], [-12.329, 2.242, 7.677], [-19.348, 2.242, 7.677], [-3.107, 3.813, 8.815], [-10.127, 3.813, 8.815], [-17.147, 3.813, 8.815], [-3.076, 0.716, 8.804], [-10.096, 0.716, 8.804], [-17.116, 0.716, 8.804], [-5.149, 0.739, 9.147], [-12.168, 0.739, 9.147], [-19.188, 0.739, 9.147], [-1.639, 2.281, 9.147], [-8.659, 2.281, 9.147], [-15.678, 2.281, 9.147], [-0.207, 0.736, 9.407], [-7.227, 0.736, 9.407], [-14.247, 0.736, 9.407], [-0.174, 3.756, 9.443], [-7.194, 3.756, 9.443], [-14.213, 3.756, 9.443], [-5.017, 2.292, 10.6], [-12.048, 2.303, 10.585], [-19.054, 2.309, 10.569], [-4.97, 5.319, 10.632], [-11.997, 5.324, 10.633], [-19.006, 5.324, 10.625], [-0.044, 5.295, 10.872], [-7.059, 5.287, 10.897], [-14.084, 5.29, 10.886], [-3.565, 3.768, 10.924], [-10.584, 3.763, 10.906], [-17.592, 3.77, 10.911], [-2.123, 5.298, 11.146], [-9.136, 5.289, 11.144], [-16.161, 5.309, 11.13], [-2.107, 2.266, 11.176], [-9.139, 2.258, 11.173], [-16.143, 2.262, 11.165], [-6.933, 3.756, 12.367], [-13.978, 3.742, 12.334], [-20.984, 3.762, 12.32], [-6.902, 0.706, 12.416], [-13.948, 0.707, 12.403], [-20.953, 0.715, 12.372], [-1.954, 0.727, 12.648], [-8.995, 0.72, 12.645], [-16.019, 0.727, 12.642], [-5.471, 2.264, 12.67], [-12.522, 2.25, 12.656], [-19.521, 2.266, 12.604], [-4.032, 0.722, 12.857], [-11.095, 0.695, 12.824], [-18.108, 0.718, 12.83], [-3.972, 3.73, 12.966], [-11.039, 3.728, 12.93], [-18.034, 3.75, 12.94], [-1.716, 2.292, 14.05], [-8.797, 2.327, 13.969], [-15.92, 2.316, 14.022], [-1.828, 5.274, 14.14], [-8.922, 5.241, 14.068], [-15.939, 5.242, 14.08], [-3.854, 5.271, 14.394], [-10.951, 5.365, 14.341], [-17.937, 5.317, 14.354], [-0.343, 3.805, 14.373], [-7.398, 3.824, 14.479], [-14.466, 3.764, 14.356], [-5.859, 5.268, 14.448], [-12.982, 5.286, 14.545], [-19.933, 5.295, 14.487], [-5.991, 2.32, 14.661], [-13.093, 2.279, 14.676], [-19.997, 2.323, 14.59], [-2.01, 3.813, 16.621], [-4.973, 3.849, 16.89], [-8.114, 3.762, 16.844], [-10.817, 3.424, 15.839], [-13.601, 3.869, 17.047], [-16.604, 3.788, 16.523], [-19.525, 3.886, 16.928], [-3.502, 1.13, 15.883], [-6.21, 0.605, 16.928], [-9.066, 0.749, 16.443], [-11.941, 0.63, 16.821], [-15.014, 0.787, 16.267], [-18.153, 0.911, 16.237], [-21.522, 0.695, 16.319], [-0.448, 0.724, 19.265], [-3.393, 0.803, 19.586], [-6.438, 0.776, 19.735], [-9.425, 0.79, 19.599], [-12.511, 0.778, 19.665], [-15.452, 0.746, 19.249], [-18.483, 0.767, 19.475], [-0.79, 3.742, 19.398], [-3.741, 3.826, 19.737], [-6.733, 3.782, 19.784], [-9.811, 3.807, 19.693], [-12.757, 3.792, 19.798], [-15.846, 3.768, 19.547], [-18.821, 3.788, 19.773], [-1.904, 3.787, 22.558], [-4.913, 3.787, 22.558], [-7.921, 3.787, 22.558], [-10.93, 3.787, 22.558], [-13.938, 3.787, 22.558], [-16.947, 3.787, 22.558], [-19.955, 3.787, 22.558], [-2.656, 0.767, 22.558], [-5.665, 0.767, 22.558], [-8.673, 0.767, 22.558], [-11.682, 0.767, 22.558], [-14.69, 0.767, 22.558], [-17.699, 0.767, 22.558], [-20.707, 0.767, 22.558], [-0.4, 0.767, 25.491], [-3.409, 0.767, 25.491], [-6.417, 0.767, 25.491], [-9.426, 0.767, 25.491], [-12.434, 0.767, 25.491], [-15.442, 0.767, 25.491], [-18.451, 0.767, 25.491], [-1.152, 3.787, 25.491], [-4.161, 3.787, 25.491], [-7.169, 3.787, 25.491], [-10.178, 3.787, 25.491], [-13.186, 3.787, 25.491], [-16.195, 3.787, 25.491], [-19.203, 3.787, 25.491]]}, "work_of_adhesion_is_capped": "The calculated work to part is larger than the metal's own work of cohesion, so the work of adhesion is the latter. The work to part is the interface's, and a margin of under about 0.1 J/m² doesn't settle which would break first.", "notes_on_the_results": {"warnings": ["The first layer has been pulled out of shape. For 1 of its 14 Sn, the nearest atom of the film's other layers is 4.00 Å away, against 3.03 Å as it was laid. Parting the film just behind that layer wasn't calculated.", "The film lies on a reconstruction that, when bare, is 0.17 J/m² above the other. The work to part assumes that the face has time to rebuild as it's bared, and would be 2.41 J/m² if it hadn't. A film that is laid cold may stay on the lower reconstruction, where it takes 1.88 J/m² to part.", "The face's reconstructions come from short searches, so the film or the bare face may prefer yet another."], "why_null": "work_to_part_by_PET_MAD_J_per_m2 and given_back_as_sides_relax_J_per_m2 weren't calculated for the slabs that give the work to part."}, "run_times": ["search of a film's placings with PET-MAD (164 atoms): 181 s on 16 vCPUs (AMD EPYC).", "r²SCAN+rVV10 relaxation of a slab, 5 runs (56 to 164 atoms): 125 to 1,068 s each on 16 vCPUs (Intel Xeon).", "r²SCAN+rVV10 single point of a bare slab, 2 runs (108 atoms): 43 to 51 s each on 16 vCPUs (AMD EPYC, Intel Xeon).", "r²SCAN+rVV10 single point of a bare film in the DFT code, 2 runs (56 atoms): 21 to 35 s each on 16 vCPUs (AMD EPYC, Intel Xeon).", "r²SCAN+rVV10 single point of a joined cell, 2 runs (164 atoms): 160 to 188 s each on 16 vCPUs (Intel Xeon).", "search of a film's placings with PET-MAD (164 atoms): 151 s on 16 vCPUs (AMD EPYC).", "r²SCAN+rVV10 relaxation of a joined cell (164 atoms): 446 s on 16 vCPUs (AMD EPYC).", "r²SCAN+rVV10 relaxation of a bare slab, 2 runs (108 atoms): 230 to 270 s each on 16 vCPUs (AMD EPYC, Intel Xeon).", "r²SCAN+rVV10 relaxation of a bare film in the DFT code, 2 runs (56 atoms): 171 to 529 s each on 16 vCPUs (AMD EPYC, Intel Xeon)."]}